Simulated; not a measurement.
{"formula": "La4Ru2In", "space_group": "P1", "property": "orbital make-up of the electronic states", "method": {"name": "r²SCAN, with Löwdin's projections of the states", "program": "our DFT code", "known_error": "In our tests on 61 crystals, our DFT code and VASP agreed within 0.05 eV on a centre and 1 point on a share nine times in ten, but another choice of orbitals often changes a share by 10 to 60% of itself, and typically moves a centre by 0.1 eV, or by 0.3 for an early metal's d and 0.7 for a metal's p."}, "notes": ["Our DFT code projects the states on free atoms' orbitals, made orthogonal by Löwdin's method, and our own script averages over energy, so counts and shares are approximate.", "A shell's centre is the mean energy of the middle 80% of its filled states, over all its element's atoms, and its marks are the means around their 10% and 90% points. Its count includes its share of the bonds, so a formally empty shell has one too.", "Energies are from the Fermi level, and states are counted down to −12 eV, or −17 for La 5d, In 5s and In 5p. A shell may have gaps between its marks, so its centre is a mean and needn't be a level. Weight in a distant band can pull a mark far out, and the centre too.", "Densities of states are of both spins, and are converged to about 5%, except beside narrow peaks and in dips. Those at the Fermi level are averaged over about 0.1 eV, so beside a steep edge they take in its tail.", "The rest of the states lies in shells that aren't named, such as most elements' outer s, or in no orbital, as between the atoms. Most metals' empty p shells aren't projected on, so their neighbours' counts and shares take in part of that weight.", "The d shell of La is wide enough to take in part of the neighbours' states, so its weight in the filled states and at the Fermi level can be too high.", "The f shell of La is empty in the free atom, so its count is mixed in from other states, and its weight in the filled states and at the Fermi level depends much on the projection.", "These states are calculated without spin–orbit coupling, which would split In 5p."], "caution": "The crystal's structure or ground state is in some doubt; see the notes after the results.", "values": {"filled_shells": {"La 5d": {"electrons_per_atom": 2.1, "centre_eV": -1.91, "lower_mark_eV": -3.5, "upper_mark_eV": -0.4}, "La 4f": {"electrons_per_atom": 0.2, "centre_eV": -1.8, "lower_mark_eV": -2.8, "upper_mark_eV": -0.4}, "Ru 4d": {"electrons_per_atom": 7.4, "centre_eV": -2.23, "lower_mark_eV": -3.0, "upper_mark_eV": -1.3}, "In 5s": {"electrons_per_atom": 1.2, "centre_eV": -5.58, "lower_mark_eV": -5.9, "upper_mark_eV": -3.4}, "In 5p": {"electrons_per_atom": 2.2, "centre_eV": -1.53, "lower_mark_eV": -2.9, "upper_mark_eV": -0.4}}, "states_at_the_fermi_level_per_eV_per_atom": 0.71, "mean_states_per_eV_per_atom_in_ranges_from_the_fermi_level": {"−1.5 to 0 eV": 0.74, "−0.3 to 0 eV": 0.61, "0 to 0.3 eV": 0.84, "0 to 1.5 eV": 0.95}, "shares_at_the_fermi_level_percent": {"La 5d": 56, "Ru 4d": 13, "In 5p": 10, "La 4f": 5, "In 5s": 1, "the rest": 15}, "states_at_the_fermi_level_per_eV_per_atom_of_its_element": {"La 5d": 0.7, "La 4f": 0.067, "Ru 4d": 0.32, "In 5s": 0.028, "In 5p": 0.48}}, "structure": {"cell": {"a": 7.146, "b": 7.348, "c": 8.761, "alpha": 107.25, "beta": 99.24, "gamma": 105.23}, "sites": [["La", "1a", 0, 0, 0], ["La", "1a", 0.0295, 0.8983, 0.4238], ["La", "1a", 0.2124, 0.6136, 0.7736], ["La", "1a", 0.3984, 0.543, 0.1901], ["La", "1a", 0.5752, 0.3897, 0.5607], ["La", "1a", 0.5499, 0.0412, 0.1235], ["La", "1a", 0.6251, 0.9274, 0.617], ["La", "1a", 0.8377, 0.4587, 0.0041], ["Ru", "1a", 0.22, 0.8471, 0.1502], ["Ru", "1a", 0.5688, 0.6181, 0.8518], ["Ru", "1a", 0.7068, 0.5329, 0.3346], ["Ru", "1a", 0.9241, 0.1845, 0.6525], ["In", "1a", 0.0018, 0.3523, 0.3772], ["In", "1a", 0.3255, 0.2017, 0.8127]], "relaxed_in": "r²SCAN", "starting_structure": "a calculated one from the Alexandria database"}, "ground_state": {"method": "r²SCAN", "program": "our DFT code", "energy_above_hull_meV_per_atom": 69, "magnetic_order": "none"}, "notes_on_the_results": {"notes": ["Within 1.5 eV of the Fermi level the density of states, per eV and atom and averaged over about 0.1 eV, is highest (1.33) at the upper end of that range. Within 1.5 eV of the Fermi level it is lowest (0.56) at −0.20 eV.", "The remaining notes are on the crystal's structure and ground state.", "The crystal's relaxation moved far from the starting structure."]}, "run_times": {"this_property": ["Our DFT code, r²SCAN single point with density of states (14 atoms, 180 k-points, 800-point k-mesh for the density of states): 4.1 min on 16 vCPUs (AMD EPYC)."]}}